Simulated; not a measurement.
{"formula": "Mg3HgO4", "space_group": "Pmn2_1", "property": "phonon spectrum", "method": {"name": "harmonic phonons by finite displacements in r²SCAN", "program": "The DFT code for the forces and phonopy 4.13 for the interpolation, with our own scripts for the force constants and sums", "known_error": "In our tests of r²SCAN on insulators without moments, the highest optical frequency at Γ, without any longitudinal shift, was typically 1.3% from the measured one (91 crystals) and the entropy at 298 K 1.2% (62), with nine in ten within about 6 and 4%, but one soft polar mode was 30% too low."}, "notes": ["The force constants are from frozen waves at 8 distinct wavevectors, on a superlattice that is at least 10 Å across.", "The LO–TO splitting is from Born charges and ε∞ found by perturbation theory with r²SCAN.", "The optical frequencies at Γ are without the shift of the longitudinal modes.", "The sums over the modes are given whether or not the crystal survives to each temperature, and leave out anharmonicity and thermal expansion.", "An instability between the calculated wavevectors could be missed, as could a weak one to a uniform strain.", "The Debye temperature is that of a Debye spectrum with the same mean frequency, and can lie far from the usual one, which rests on the sound waves.", "The dispersion's lines are in the reciprocal axes of the conventional cell, and run from Γ up to the wave that doubles the primitive cell. A point with * is interpolated, which is least sure for the lowest branches, and can make a real mode imaginary. At ζ = 0 the longitudinal modes have their shift for that direction.", "Wavevectors q are in the reciprocal axes of the conventional cell.", "The values leave out spin–orbit coupling.", "The remaining notes are on the crystal's structure and ground state.", "The gap in r²SCAN is typically 20 to 30% too narrow, by our tests."], "values": {"has_imaginary_modes": false, "highest_frequency_cm-1": 662, "optical_frequencies_at_gamma_cm-1": [55, 59, 65, 104, 114, 119, 141, 179, 203, 207, 213, 261, 295, 301, 304, 314, 340, 348, 353, 360, 373, 378, 396, 402, 414, 418, 422, 453, 482, 498, 502, 512, 514, 519, 522, 525, 525, 533, 536, 537, 539, 546, 550, 552, 578], "highest_longitudinal_frequency_at_gamma_cm-1": 662, "frequencies_at_zone_boundary_cm-1": {"q = (0, 1/2, 0)": [41, 53, 55, 58, 59, 68, 125, 126, 134, 165, 185, 209, 210, 235, 237, 244, 278, 299, 316, 316, 341, 360, 368, 385, 385, 392, 405, 410, 414, 432, 472, 486, 494, 494, 521, 521, 522, 523, 526, 527, 533, 535, 542, 545, 546, 552, 609, 637], "q = (0, 0, 1/2)": [49, 49, 50, 50, 65, 65, 133, 133, 143, 143, 182, 182, 209, 209, 237, 237, 252, 252, 326, 326, 348, 348, 370, 370, 405, 405, 409, 409, 438, 438, 493, 493, 494, 494, 519, 519, 522, 522, 534, 534, 535, 535, 546, 546, 558, 558, 607, 607], "q = (1/2, 0, 0)": [51, 51, 55, 55, 71, 71, 131, 131, 147, 147, 206, 206, 245, 245, 257, 257, 272, 272, 326, 326, 340, 340, 371, 371, 396, 396, 407, 407, 434, 434, 464, 464, 503, 503, 517, 517, 521, 521, 528, 528, 531, 531, 543, 543, 552, 552, 623, 623], "q = (0, 1/2, 1/2)": [51, 51, 60, 60, 66, 66, 158, 158, 183, 183, 185, 185, 199, 199, 201, 201, 277, 277, 309, 309, 332, 332, 345, 345, 389, 389, 434, 434, 444, 444, 490, 490, 500, 500, 519, 519, 525, 525, 531, 531, 541, 541, 543, 543, 582, 582, 595, 595], "q = (1/2, 0, 1/2)": [55, 55, 62, 62, 64, 64, 159, 159, 169, 169, 177, 177, 227, 227, 248, 248, 264, 264, 294, 294, 341, 341, 347, 347, 407, 407, 424, 424, 433, 433, 468, 468, 509, 509, 517, 517, 527, 527, 528, 528, 538, 538, 549, 549, 586, 586, 597, 597], "q = (1/2, 1/2, 0)": [57, 57, 60, 60, 66, 66, 143, 143, 164, 164, 209, 209, 241, 241, 268, 268, 273, 273, 288, 288, 349, 349, 378, 378, 383, 383, 405, 405, 426, 426, 460, 460, 496, 496, 517, 517, 519, 519, 533, 533, 536, 536, 546, 546, 580, 580, 607, 607], "q = (1/2, 1/2, 1/2)": [58, 58, 63, 63, 65, 65, 172, 172, 189, 189, 192, 192, 204, 204, 216, 216, 309, 309, 311, 311, 327, 327, 354, 354, 359, 359, 390, 390, 426, 426, 498, 498, 517, 517, 523, 523, 531, 531, 538, 538, 542, 542, 567, 567, 574, 574, 579, 579]}, "dispersion_cm-1": {"(ζ, 0, 0)": {"ζ = 0": [0, 0, 0, 55, 59, 65, 108, 114, 119, 141, 179, 203, 207, 214, 261, 297, 301, 304, 314, 348, 351, 353, 360, 373, 378, 396, 402, 418, 422, 443, 453, 485, 498, 502, 514, 519, 519, 522, 525, 533, 536, 537, 539, 543, 550, 552, 578, 646], "ζ = 1/4*": [31, 32, 54, 61, 61, 66, 119, 123, 132, 171, 172, 183, 226, 232, 252, 284, 289, 302, 318, 335, 342, 350, 371, 374, 386, 387, 413, 413, 418, 438, 460, 481, 496, 503, 515, 516, 518, 525, 526, 528, 534, 535, 539, 545, 551, 553, 596, 641], "ζ = 1/2": [51, 51, 55, 55, 71, 71, 131, 131, 147, 147, 206, 206, 245, 245, 257, 257, 272, 272, 326, 326, 340, 340, 371, 371, 396, 396, 407, 407, 434, 434, 464, 464, 503, 503, 517, 517, 521, 521, 528, 528, 531, 531, 543, 543, 552, 552, 623, 623]}, "(0, ζ, 0)": {"ζ = 0": [0, 0, 0, 55, 59, 65, 104, 114, 125, 141, 179, 203, 210, 213, 261, 295, 301, 304, 314, 340, 348, 353, 360, 373, 379, 396, 414, 418, 422, 440, 453, 482, 498, 504, 512, 519, 522, 525, 525, 529, 533, 537, 538, 546, 550, 552, 562, 662], "ζ = 1/4*": [32, 35, 55, 60, 63, 65, 108, 119, 144, 149, 183, 195, 203, 207, 253, 290, 294, 310, 313, 320, 341, 360, 364, 372, 378, 404, 409, 416, 417, 440, 458, 487, 494, 497, 514, 517, 523, 523, 525, 528, 530, 537, 545, 546, 548, 557, 580, 654], "ζ = 1/2": [41, 53, 55, 58, 59, 68, 125, 126, 134, 165, 185, 209, 210, 235, 237, 244, 278, 299, 316, 316, 341, 360, 368, 385, 385, 392, 405, 410, 414, 432, 472, 486, 494, 494, 521, 521, 522, 523, 526, 527, 533, 535, 542, 545, 546, 552, 609, 637]}, "(0, 0, ζ)": {"ζ = 0": [0, 0, 0, 55, 59, 65, 104, 119, 126, 141, 179, 203, 207, 213, 261, 295, 302, 304, 314, 340, 348, 354, 373, 378, 378, 402, 409, 414, 422, 432, 467, 482, 498, 502, 512, 514, 520, 525, 525, 533, 533, 536, 539, 546, 550, 551, 578, 639], "ζ = 1/4*": [36, 36, 53, 57, 63, 68, 113, 116, 146, 150, 170, 173, 201, 219, 256, 259, 268, 299, 313, 336, 353, 360, 371, 373, 384, 399, 412, 413, 421, 441, 478, 487, 498, 505, 516, 517, 521, 521, 528, 533, 534, 536, 544, 550, 551, 558, 577, 632], "ζ = 1/2": [49, 49, 50, 50, 65, 65, 133, 133, 143, 143, 182, 182, 209, 209, 237, 237, 252, 252, 326, 326, 348, 348, 370, 370, 405, 405, 409, 409, 438, 438, 493, 493, 494, 494, 519, 519, 522, 522, 534, 534, 535, 535, 546, 546, 558, 558, 607, 607]}}, "density_of_states": {"bin_width_cm-1": 40, "percent_of_modes": [1, 12, 0, 5, 7, 6, 5, 4, 8, 7, 8, 2, 10, 19, 4, 2, 0]}, "mean_frequency_cm-1": 353, "mean_frequency_by_element_cm-1": {"Mg": 350, "Hg": 74, "O": 424}, "debye_temperature_of_the_mean_frequency_K": 677, "widest_gap_cm-1": 32, "branch_groups": [{"branches": 6, "range_cm-1": [0, 72], "kinetic_energy_percent": {"Hg": 91}}, {"branches": 24, "range_cm-1": [104, 445], "kinetic_energy_percent": {"Mg": 52, "O": 46}}, {"branches": 18, "range_cm-1": [453, 662], "kinetic_energy_percent": {"O": 71, "Mg": 29}}], "zero_point_energy_meV_per_atom": 65.6, "vibrational_free_energy_meV_per_atom": {"50 K": 65, "100 K": 63, "200 K": 53, "298 K": 36, "600 K": -52, "1000 K": -224}, "vibrational_entropy_J_per_K_mol_atoms": {"50 K": 2.2, "100 K": 5.7, "200 K": 13.2, "298 K": 20.0, "600 K": 35.1, "1000 K": 47.3}, "isochoric_heat_capacity_J_per_K_mol_atoms": {"50 K": 3.3, "100 K": 7.3, "200 K": 14.9, "298 K": 19.1, "600 K": 23.2, "1000 K": 24.3}, "isochoric_specific_heat_at_298_K_J_per_g_K": 0.453, "mean_on_site_force_constant_N_per_m": {"Mg": 207, "Hg": 110, "O": 188}, "rms_displacement_along_one_axis_at_298_K_Å": {"Mg": 0.083, "Hg": 0.105, "O": 0.087}, "rms_displacement_along_one_axis_at_0_K_Å": {"Mg": 0.051, "Hg": 0.038, "O": 0.056}, "rms_displacement_by_axis_at_298_K_Å": {"Mg": {"a": 0.082, "b": 0.082, "c": 0.087}, "Hg": {"a": 0.105, "b": 0.107, "c": 0.103}, "O": {"a": 0.086, "b": 0.086, "c": 0.09}}}, "structure": {"cell": {"a": 6.709, "b": 5.802, "c": 5.372}, "sites": [["Mg", "2a", 0, 0.1748, 0], ["Mg", "4b", 0.2488, 0.6645, 0.9991], ["Hg", "2a", 0, 0.8349, 0.4976], ["O", "2a", 0, 0.2065, 0.3661], ["O", "2a", 0, 0.8409, 0.9268], ["O", "4b", 0.225, 0.3499, 0.8647]], "relaxed_in": "r²SCAN", "starting_structure": "a calculated one from the Alexandria database"}, "ground_state": {"method": "r²SCAN", "program": "dft", "energy_above_hull_meV_per_atom": 128, "magnetic_order": "none"}, "notes_on_the_results": {"notes": ["The zone's boundary is listed only where a wave doubles the cell. The softest mode there has 85% of its kinetic energy on Hg, and moves the atoms mostly along a. Hg moves furthest."]}, "run_times": {"this_property": ["r²SCAN single point (16 atoms, 128 k-points): 22 s on 4 vCPUs (AMD EPYC).", "r²SCAN single point, 118 runs: from 9 s (16 atoms, 128 k-points) to 28 s (32 atoms, 64 k-points) on 16 vCPUs, summing to 38 min.", "r²SCAN DFPT permittivity and Born charges with their ground state (16 atoms, 72 k-points, further k-points of its own for the field's response): 66 s on 16 vCPUs (AMD EPYC).", "phonopy, phonon spectrum and thermal properties from given force constants (16 atoms): 4 s on 4 vCPUs (AMD EPYC).", "phonopy, phonon density of states from given force constants (16 atoms): 2 s on 4 vCPUs (AMD EPYC).", "phonopy, phonon dispersion from given force constants (16 atoms): 2 s on 4 vCPUs (AMD EPYC).", "Together these used 10 vCPU-hours."]}}